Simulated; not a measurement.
{"formula": "CdZn4Se5", "space_group": "I-4m2", "property": "point defect", "of": {"defect": "Se on Cd's site"}, "method": {"name": "HSE06 supercell at one k-point, with the atoms held where r²SCAN left them after a search in PBEsol, and corrected for its size", "program": "VASP 6.6.1, with our DFT code for the band gap and the permittivities, and pydefect 0.10.1 for the correction", "known_error": "This sort of defect wasn't checked systematically, but donors' levels deeper than 0.1 eV were 0.3 eV from measured ones on average, and anion vacancies' 0.5 eV."}, "notes": ["Charges from +4 to −2 were calculated, in a supercell of 90 atoms whose images lie 12.2 Å apart. There, at one mean-value k-point, away from Γ, VASP relaxed 24 defect structures with PBEsol, and then, with r²SCAN, the best at each charge that the defect held. A relaxation stops, often at its first step in the second functional, once it is predicted to gain under 4 meV more in the first or 8 meV in the second, and that gain is counted. One that runs out of steps may have up to 50 meV left. The size correction (after Kumagai and Oba) uses a static permittivity of 9.6 to 9.8 by axis.", "Only the nearest neighbours are listed, so longer bonds may be left out.", "The remaining notes are on the crystal's structure and ground state.", "The gap in r²SCAN is typically 20 to 30% too narrow, by our tests."], "caution": "Some of these results are doubtful; see the notes after them.", "structure": {"cell": {"a": 4.057, "c": 28.986}, "sites": [["Cd", "2a", 0, 0, 0], ["Zn", "4e", 0, 0, 0.2019], ["Zn", "4e", 0, 0, 0.3944], ["Se", "2c", 0, 0.5, 0.25], ["Se", "4f", 0, 0.5, 0.0578], ["Se", "4f", 0, 0.5, 0.6537]], "relaxed_in": "r²SCAN", "starting_structure": "a calculated one from the Materials Project"}, "values": {"host_band_gap_eV": 2.11, "stable_charges": [2, 1, 0, -2], "further_charges_may_be_stable": true, "transition_levels": [{"charges": "+2/+1", "above_valence_band_eV": 0.08, "below_conduction_band_eV": 2.03}, {"charges": "+1/0", "above_valence_band_eV": 0.41, "below_conduction_band_eV": 1.71}, {"charges": "0/-2", "above_valence_band_eV": 1.78, "below_conduction_band_eV": 0.33}]}, "ground_state": {"method": "r²SCAN", "program": "our DFT code", "energy_above_hull_meV_per_atom": 9, "magnetic_order": "none"}, "notes_on_the_results": {"notes": ["VASP then ran HSE06 on five of the defect's structures and on the perfect cell, with the atoms held. Those are the states that were stable in r²SCAN or might become so, and the hybrid hasn't tested any other charge. The valence-band top is the perfect cell's highest level, moved by r²SCAN's step from its k-point to the true top, and the gap of 2.1 eV is HSE06's by our DFT code.", "As the Fermi level rises through the gap, the defect's charge goes from +2 to +1, then 0, then −2. (+2/+1) lies 0.08 eV above the valence-band top and 2.03 eV below the conduction-band bottom. (+1/0) lies 0.41 eV above the valence-band top and 1.71 eV below the conduction-band bottom. (0/−2) lies 1.78 eV above the valence-band top and 0.33 eV below the conduction-band bottom. It takes more than one electron at once, but there the charge −1 lies 0.04 eV higher, so near that a negative U isn't shown.", "Counting from the valence-band top, the study from r²SCAN's energies, in the same gap, has (+2/+1) at 0.07 eV; (+1/0) at 0.49 eV; (0/−1) at 1.70 eV; (−1/−2) at 1.72 eV.", "At a charge of +2, it has 4 Se at 2.58 to 2.61 Å, where Cd had 4 Se at 2.63 Å. At a charge of +1, with one unpaired electron and 77% of the atoms' spin on two Se, it has 3 Se at 2.50 to 2.75 Å, where Cd had 4 Se at 2.63 Å (of which 1 Se is now 3.06 Å away), and lies 0.5 Å off the site. At a charge of 0, it has 3 Se at 2.48 to 2.77 Å, where Cd had 4 Se at 2.63 Å (of which 1 Se is now 3.43 Å away), and lies 0.9 Å off the site. At a charge of −2, it has 2 Se at 2.41 to 2.89 Å and 1 Cd at 2.63 Å, where Cd had 4 Se at 2.63 Å (of which 2 Se are now 3.46 Å away), and lies 1.5 Å off the site, and one Se atom has moved 0.8 Å away from the defect's site.", "That near the valence-band top, and at so high a charge, (+2/+1) may not lie in the gap at all, given the error of the correction for the cell's size.", "The remaining notes are on the crystal's structure and ground state.", "Learned potentials relaxed some other structures of this formula and put them higher, and DFT didn't calculate them, so one may still be lower."]}, "run_times": {"this_property": ["Our DFT code, r²SCAN single point (10 atoms, 49 k-points): 10 s on 4 vCPUs (AMD EPYC).", "Our DFT code, HSE06 single point with band energies (10 atoms, 49 k-points, bands at 1 k-point): 58 s on 16 vCPUs (AMD EPYC).", "Our DFT code, r²SCAN single point with band energies (10 atoms, 81 k-points, bands at 4 k-points): 14 s on 4 vCPUs (AMD EPYC).", "Our DFT code, r²SCAN DFPT Γ-point phonons, permittivity and Born charges with their ground state (10 atoms, 81 k-points, 200-point k-mesh for the density and further k-points of its own for the field's response): 99 s on 16 vCPUs (AMD EPYC).", "pydefect, finite-size charge corrections, 27 runs: 2 to 3 s each on 4 vCPUs, summing to 59 s.", "Its runs, timed or not, include those on the perfect crystal, and the semilocal search for the defect's structures."]}}